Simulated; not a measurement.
{"formula": "Sm3CuSiS7", "space_group": "P6_3", "property": "band gap under pressure", "method": {"name": "r²SCAN, from cells of slightly less and more volume with the shape and atoms relaxed, at 0 K", "program": "our DFT code", "known_error": "In our tests of r²SCAN on nine mostly stiff crystals without moments, the gap's dE/d ln V was on average 1.0 eV from the measured one and its dE/dP 7 meV per GPa, though a soft crystal's error per GPa can be many times that; none of those tests used our PAW files with 4f in the core."}, "notes": ["With 4f held in the core, the band edges are those of the other electrons, and the real crystal may have a 4f level between them.", "The remaining notes are on the crystal's structure and ground state.", "Sm is calculated as trivalent, with its 4f electrons held in the core, so their moment and levels are left out. Its PAW file is pslibrary's, regenerated with an added f projector that was set by agreement with VASP.", "Sm's empty 4f level may really lie below the conduction band, and narrow the gap.", "r²SCAN puts Cu's and Ag's filled d levels too high, so such a compound's gap is typically 0.6 to 1.1 eV too narrow, and can close."], "caution": "Some of these results are doubtful; see the notes after them.", "values": {"gap_slope_with_pressure_meV_per_GPa": -15.1, "gap_slope_with_log_volume_eV": 1.12, "least_direct_gap_slope_with_log_volume_eV": 0.53, "hydrostatic_bulk_modulus_GPa": 74.0}, "structure": {"cell": {"a": 10.063, "c": 5.738}, "sites": [["Sm", "6c", 0.1257, 0.357, 0], ["Cu", "2a", 0, 0, 0.47], ["Si", "2b", "1/3", "2/3", 0.5881], ["S", "2b", "1/3", "2/3", 0.2222], ["S", "6c", 0.0892, 0.253, 0.4813], ["S", "6c", 0.1106, 0.5866, 0.7327]], "relaxed_in": "r²SCAN", "starting_structure": "a calculated one from the Materials Project"}, "ground_state": {"method": "r²SCAN", "program": "our DFT code", "energy_above_hull_meV_per_atom": 0, "band_gap_eV": 1.91, "magnetic_order_without_4f_moments": "none"}, "notes_on_the_results": {"notes": ["With 2% less and more volume (steps of 0.02 in ln V), and the shape and atoms relaxed, the pressure changes by +1.55 and −1.41 GPa, which is a bulk modulus of 74.0 GPa. Each 1% of volume changes a by 0.31% and c by 0.38%.", "The r²SCAN gap changes by −23 meV when squeezed and by +22 meV when stretched, so dE/d ln V is 1.12 eV and dE/dP is −15.1 meV per GPa.", "The least direct gap changes by −10 meV when squeezed and by +11 meV when stretched, so its dE/d ln V is 0.53 eV and its dE/dP is −7.2 meV per GPa.", "A slope of under 1 eV in the volume is within the method's error, so even its sign is unsure."]}, "run_times": {"this_property": ["Our DFT code, r²SCAN relaxation in a fixed cell, 7 runs (24 atoms, 112 k-points): from 31 s (4 steps) to 46 s (5 steps) on 16 vCPUs (AMD EPYC), summing to 4.4 min.", "Our DFT code, r²SCAN single point with band energies, 3 runs (24 atoms, 36 k-points, bands at 35 k-points): 18 to 21 s each on 16 vCPUs (AMD EPYC), summing to 58 s.", "Together these used 86 vCPU-minutes."]}}